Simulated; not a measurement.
{"title": "Al(CH₃)₃(g) + NH₂* → NH(Al(CH₃)₂)* + CH₄(g), at a surface In atom on InN(10-10)", "sort": "exchange with a surface group", "process": "epitaxy on InN from the vapour, or its doping, pretreatment or contamination", "equation": "Al(CH₃)₃(g) + NH₂* → NH(Al(CH₃)₂)* + CH₄(g)", "surface": "InN(10-10): the unreconstructed m-plane. It is clean but for the reacting site. The site is two bonded surface atoms (In and N), of which the first bears NH₂ and the second H. The step takes place at the first of those two atoms. In the equation, * marks a group on the surface.", "molecules": ["trimethylaluminium"], "series": [{"series": "exchange with a surface group, as the crystal changes (reaction: Al(CH₃)₃(g) + NH₂* → NH(Al(CH₃)₂)* + CH₄(g); face: (10-10); cover of the other sites: none; other atom's group: H)", "what_changes": "the crystal", "here": "InN, at a surface In atom"}, {"series": "exchange with a surface group, as the reaction changes (crystal: InN; face: (10-10); cover of the other sites: none; other atom's group: H; at a surface In atom)", "what_changes": "the reaction", "here": "Al(CH₃)₃(g) + NH₂* → NH(Al(CH₃)₂)* + CH₄(g)"}], "method": {"slab": "The slab has 6 atomic layers, and was built at the bulk's r²SCAN+rVV10 lattice constants. Its lowest two layers are held, as is the underside's ending of H. The top's reconstruction and cover were chosen, and weren't tested against others. For this record DFT relaxed all but the 48 held atoms of the slab's 116 (In₄₈N₄₉H₁₉), in a periodic cell of 14.15 by 11.41 Å at 90° (1.61 nm²) that is 27.5 Å high.", "dft": "Plane-wave PAW DFT in our DFT code, with a cutoff of 510 eV (around which the plane waves fade out), a 2×2 mesh of k-points shifted from Γ by 0.5 and 0.5 of a step, Gaussian smearing of 0.02 eV and a dipole correction. Each gas is one molecule in a box, at the same cutoff. Structures were converged on r²SCAN+rVV10's own forces, to 0.03 eV/Å unless a doubt says otherwise, by our optimiser, in which a learned potential only chooses the next point. Each energy is then a single point with a search for lower electronic states, magnetic ones included. The values in HSE06-D3(BJ), rev-vdW-DF2 and RPBE are such single points on r²SCAN+rVV10's structures, and not those methods' own minima or saddles. RPBE has no dispersion term, so can put a state that dispersion binds, as it does a large adsorbed molecule, far too high.", "search": "Paths were searched with the potential PET-MAD (PET-MAD-S 1.6, learned from r²SCAN without spin), with D3(BJ) added. From 2 choices of reacting atoms it relaxed 112 poses with the bonds half made, tried to climb from 16 of them to saddles, and drove the bonds from 10 other starts, and found 24 paths, repeats included. 3 of the lowest paths were then tried in DFT. The record gives one that runs downhill from the gas if there is one, and otherwise the lowest, preferring those without side reactions. Each saddle has a negative curvature in DFT, and was followed down on both sides. A lower path, or another reaction altogether, may exist. Any barrier between the gas and the path's start wasn't searched for in DFT.", "zero_point_terms": "They are harmonic, from the vibrations of 18 atoms at and around the reacting bonds, with all the others held. Each is for r²SCAN+rVV10's own states, and needn't suit a method whose value is between others.", "warnings": "The optimiser's points go through the program's interface for dynamics, which can warn of a trajectory's energy whenever the search jumps to an unrelated structure. A real change of electronic state at a given structure shows against its single point, and is then listed as a doubt."}, "known_errors": ["This sort of step hasn't been checked against measurements. Where 17 of our saddles' energies from the gas were set against experiments, mostly for small molecules on silicon and metals, r²SCAN+rVV10 was off by 0.38 eV on average (70% of their mean size), and too low in 16. On the same structures the error was 0.30 eV (55%) in rev-vdW-DF2, 0.28 eV (51%) in RPBE.", "In 94 random steps of this kind, a second search with two to four times the tries found a path more than 0.1 eV lower, or one with no barrier, in 6, where barriers averaged 1.0 eV. Six slower ones hadn't ended, and neither search can find a mechanism that wasn't among its routes.", "On our structures, mostly of non-metals, VASP's single points repeated 133 of r²SCAN+rVV10's barriers to 0.008 eV on average (1% of their mean size), and 159 reaction energies to 0.012 eV (1%). A finer k-mesh moved such values by under 0.01 eV on average (under 1%), and by 0.17 eV at most.", "Energies are electronic ones, extrapolated to no smearing, with no zero-point, thermal or entropy terms and no spin–orbit coupling. They hold for this slab and coverage, and the slab's size wasn't varied for this case."], "doubts": ["Some of these results are doubtful; see the notes after them."], "reacting_bonds": {"site_and_mechanism": "the two bonds swap partners", "bonds_to_form": ["Al117–N114", "C118–H116"], "bonds_to_break": ["Al117–C118", "N114–H116"]}, "outcome": "One saddle was found on the path.", "values": [{"quantity": "barrier", "definition": "The energy of the saddle less that of the path's start.", "eV": {"r²SCAN+rVV10": 1.55, "HSE06-D3(BJ)": 1.65, "rev-vdW-DF2": 1.43, "RPBE": 1.45}, "agreement": "The slab's 3 methods with dispersion span 0.22 eV, or 14% of r²SCAN+rVV10's value.", "zero_point_term_to_add_eV": {"r²SCAN+rVV10": -0.14}}, {"quantity": "saddle's energy from the gas", "definition": "The energy of the saddle less that of the reactants apart. It's negative where the saddle lies below the gas's level.", "eV": {"r²SCAN+rVV10": -1.26, "HSE06-D3(BJ)": -1.31, "rev-vdW-DF2": -0.95, "RPBE": 0.19}, "agreement": "The slab's 3 methods with dispersion agree on the sign, and span 0.36 eV, or 29% of r²SCAN+rVV10's value. RPBE, without dispersion, has the opposite sign to r²SCAN+rVV10.", "zero_point_term_to_add_eV": {"r²SCAN+rVV10": -0.07}}, {"quantity": "reverse barrier", "definition": "The energy of the saddle less that of the path's end.", "eV": {"r²SCAN+rVV10": 1.59, "HSE06-D3(BJ)": 1.67, "rev-vdW-DF2": 1.56, "RPBE": 1.74}, "agreement": "The slab's 3 methods with dispersion span 0.11 eV, or 7% of r²SCAN+rVV10's value.", "zero_point_term_to_add_eV": {"r²SCAN+rVV10": -0.09}}, {"quantity": "adsorption energy", "definition": "The energy of the path's start less that of the reactants apart. It's negative where the gas binds, before it reacts. Only places near the reacting sites were searched.", "eV": {"r²SCAN+rVV10": -2.81, "HSE06-D3(BJ)": -2.96, "rev-vdW-DF2": -2.38, "RPBE": -1.26}, "agreement": "The slab's 3 methods with dispersion agree on the sign, and span 0.58 eV, or 21% of r²SCAN+rVV10's value. RPBE, without dispersion, has the same sign as r²SCAN+rVV10.", "zero_point_term_to_add_eV": {"r²SCAN+rVV10": 0.07}}, {"quantity": "reaction energy", "definition": "The energy of the products apart less that of the reactants apart. It's negative where the step releases energy. The surface after was relaxed from this path's end, and may not be in its lowest form.", "eV": {"r²SCAN+rVV10": -2.57, "HSE06-D3(BJ)": -2.68, "rev-vdW-DF2": -2.31, "RPBE": -1.65}, "agreement": "The slab's 3 methods with dispersion agree on the sign, and span 0.37 eV, or 14% of r²SCAN+rVV10's value. RPBE, without dispersion, has the same sign as r²SCAN+rVV10.", "zero_point_term_to_add_eV": {"r²SCAN+rVV10": 0.0}}, {"quantity": "reaction energy before anything leaves", "definition": "The energy of the path's end less that of the reactants apart.", "eV": {"r²SCAN+rVV10": -2.85, "HSE06-D3(BJ)": -2.98, "rev-vdW-DF2": -2.5, "RPBE": -1.55}, "agreement": "The slab's 3 methods with dispersion agree on the sign, and span 0.48 eV, or 17% of r²SCAN+rVV10's value. RPBE, without dispersion, has the same sign as r²SCAN+rVV10.", "zero_point_term_to_add_eV": {"r²SCAN+rVV10": 0.02}}, {"quantity": "desorption energy of what leaves", "definition": "The energy of the products apart less that of the path's end. It includes the surface's relaxation afterwards, and no barrier to it was searched for.", "eV": {"r²SCAN+rVV10": 0.28, "HSE06-D3(BJ)": 0.3, "rev-vdW-DF2": 0.19, "RPBE": -0.1}, "agreement": "The slab's 3 methods with dispersion agree on the sign, and span 0.11 eV, or 39% of r²SCAN+rVV10's value. RPBE, without dispersion, has the opposite sign to r²SCAN+rVV10.", "zero_point_term_to_add_eV": {"r²SCAN+rVV10": -0.03}}], "rate_constants": {"about": "log₁₀ of rates in s⁻¹ over one saddle at one site, by harmonic transition-state theory. Each takes its method's energies, and r²SCAN+rVV10's quantum vibrations of the atoms that the zero-point terms cover, with those under 50 cm⁻¹ raised to that. The spread is that of the methods with dispersion. It isn't the whole error, since tunnelling, other paths, anharmonic motion and the other atoms' entropy are left out. None is given where a barrier is too low for the theory, or from a molecule that the method binds by under 3kT. They haven't been checked against measurements, and aren't rates of growth or etching.", "tables": [{"of": "From the gas over the saddle. It's for a free site and an ideal gas at 1 Torr, and holds while adsorbed molecules mostly desorb again. None is given where they would mostly fill the site.", "rates": [{"celsius": 700, "log10_per_second": {"r²SCAN+rVV10": null, "HSE06-D3(BJ)": null, "rev-vdW-DF2": 4.3, "RPBE": -1.6}}]}, {"of": "From the path's start over the saddle. The molecule can desorb instead, so this doesn't rank gases by how readily they react.", "rates": [{"celsius": 400, "log10_per_second": {"r²SCAN+rVV10": 2.4, "HSE06-D3(BJ)": 1.7, "rev-vdW-DF2": 3.3, "RPBE": 3.2}, "spread_in_decades": 1.6}, {"celsius": 550, "log10_per_second": {"r²SCAN+rVV10": 4.4, "HSE06-D3(BJ)": 3.8, "rev-vdW-DF2": 5.1, "RPBE": 5.0}, "spread_in_decades": 1.3}, {"celsius": 700, "log10_per_second": {"r²SCAN+rVV10": 5.8, "HSE06-D3(BJ)": 5.2, "rev-vdW-DF2": 6.4, "RPBE": 6.3}, "spread_in_decades": 1.2}]}, {"of": "Backwards from the path's end over the saddle. The molecule can desorb instead, so this doesn't rank gases by how readily they react.", "rates": [{"celsius": 400, "log10_per_second": {"r²SCAN+rVV10": -0.5, "HSE06-D3(BJ)": -1.1, "rev-vdW-DF2": null, "RPBE": null}}, {"celsius": 550, "log10_per_second": {"r²SCAN+rVV10": 1.5, "HSE06-D3(BJ)": 1.1, "rev-vdW-DF2": null, "RPBE": null}}, {"celsius": 700, "log10_per_second": {"r²SCAN+rVV10": null, "HSE06-D3(BJ)": 2.5, "rev-vdW-DF2": null, "RPBE": null}}]}]}, "states": {"about": "All of these are r²SCAN+rVV10's, unless a key names another method. An atom's number is its place in the cell, and a bonded neighbour is any atom within about 1.3 times the sum of the covalent radii, which at a saddle can be a mere contact. Energies count from the surface before the step, with any arriving gas far away. An imaginary wavenumber is from DFT's curvature along a direction that the optimiser's model gave, so its size is a lower limit. Stiff vibrations are the harmonic ones above 1300 cm⁻¹, of the atoms around the reacting bonds alone. A slab's gap and edges are those of the whole thin slab at its k-points, surface states and underside included, so they aren't the material's own. Those points omit Γ, so they can overstate even the slab's gap, and serve only to compare states. Where a molecule has no bound empty level, its LUMO is a state of its box. The dipole is the whole cell's, and is positive where its positive end is on top.", "in_order": [{"state": "the surface before the step", "is": "a minimum", "lengths_Å": {"N114–H116": 1.02}, "stiff_vibrations_per_cm": [1545, 3436, 3535], "bonded_neighbours_Å": {"N114": "H116 1.02, H115 1.02, In2 2.24, In1 2.32", "H116": "N114 1.02"}, "bader_charges_e": {"N114": -1.24, "H116": 0.36}, "gap_eV": {"r²SCAN+rVV10": 1.12, "HSE06-D3(BJ)": 1.75}, "band_edges_from_the_vacuum_eV": {"r²SCAN+rVV10": {"highest_filled": -4.95, "lowest_empty": -3.83}, "HSE06-D3(BJ)": {"highest_filled": -5.3, "lowest_empty": -3.55}}, "dipole_e_Å": 0.87}, {"state": "the arriving gas", "is": "a molecule of AlC₃H₉", "lengths_Å": {"Al117–C118": 1.95}, "bonded_neighbours_Å": {"Al117": "C126 1.95, C122 1.95, C118 1.95", "C118": "H120 1.09, H121 1.09, H119 1.10, Al117 1.95"}, "bader_charges_e": {"Al117": 2.35, "C118": -0.75}, "homo_lumo_gap_eV": {"r²SCAN+rVV10": 5.76, "HSE06-D3(BJ)": 6.41}}, {"state": "the path's start", "is": "a minimum", "energy_eV": -2.81, "lengths_Å": {"Al117–N114": 3.69, "C118–H116": 3.13, "Al117–C118": 1.99, "N114–H116": 1.02}, "bonded_neighbours_Å": {"N114": "H116 1.02, H115 1.02, In2 2.26, In1 2.29", "H116": "N114 1.02", "Al117": "N5 1.88, C122 1.97, C118 1.99, C126 2.20", "C118": "H120 1.10, H119 1.10, H121 1.10, Al117 1.99"}, "bader_charges_e": {"N114": -1.25, "H116": 0.37, "Al117": 2.41, "C118": -0.68, "sum over the atoms from the gas": 0.17}, "gap_eV": {"r²SCAN+rVV10": 1.07, "HSE06-D3(BJ)": 1.7}, "dipole_e_Å": 0.72, "other_bonds_since_the_reactants": "N5–Al117 and In9–C126 formed"}, {"state": "the saddle", "is": "a saddle", "energy_eV": -1.26, "lengths_Å": {"Al117–N114": 3.14, "C118–H116": 1.28, "Al117–C118": 2.26, "N114–H116": 1.52}, "angles_deg": {"C118–Al117–N114": 59, "H116–N114–Al117": 38, "Al117–C118–H116": 69, "N114–H116–C118": 166}, "imaginary_wavenumber_per_cm": 899, "bonded_neighbours_Å": {"N114": "H115 1.02, In2 2.17, In1 2.18", "H116": "C118 1.28", "Al117": "N5 1.86, C122 1.97, C126 2.00, C118 2.26", "C118": "H121 1.09, H120 1.09, H119 1.09, H116 1.28, Al117 2.26"}, "bader_charges_e": {"N114": -1.32, "H116": 0.32, "Al117": 2.42, "C118": -0.5}, "gap_eV": {"r²SCAN+rVV10": 1.16, "HSE06-D3(BJ)": 1.8}, "dipole_e_Å": 0.77, "other_bonds_since_the_reactants": "N5–Al117 formed"}, {"state": "the path's end", "is": "a minimum", "energy_eV": -2.85, "lengths_Å": {"Al117–N114": 1.96, "C118–H116": 1.09, "Al117–C118": 6.59, "N114–H116": 4.15}, "bonded_neighbours_Å": {"N114": "H115 1.02, Al117 1.96, In2 2.23, In1 2.24", "H116": "C118 1.09", "Al117": "N5 1.92, N114 1.96, C122 1.98, C126 2.00", "C118": "H119 1.09, H116 1.09, H121 1.09, H120 1.09"}, "bader_charges_e": {"N114": -1.56, "H116": 0.0, "Al117": 2.43, "C118": -0.05}, "gap_eV": {"r²SCAN+rVV10": 1.24, "HSE06-D3(BJ)": 1.87}, "dipole_e_Å": 0.57, "other_bonds_since_the_reactants": "N5–Al117 formed"}, {"state": "the surface after the step", "is": "a minimum", "lengths_Å": {"Al117–N114": 1.96}, "bonded_neighbours_Å": {"N114": "H115 1.02, Al117 1.96, In2 2.23, In1 2.24", "Al117": "N5 1.92, N114 1.96, C122 1.98, C126 2.00"}, "bader_charges_e": {"N114": -1.56, "Al117": 2.43}, "gap_eV": {"r²SCAN+rVV10": 1.21, "HSE06-D3(BJ)": 1.84}, "band_edges_from_the_vacuum_eV": {"r²SCAN+rVV10": {"highest_filled": -5.51, "lowest_empty": -4.29}, "HSE06-D3(BJ)": {"highest_filled": -5.89, "lowest_empty": -4.05}}, "dipole_e_Å": 0.44, "other_bonds_since_the_reactants": "N5–Al117 formed"}, {"state": "the leaving gas", "is": "a molecule of CH₄", "lengths_Å": {"C118–H116": 1.09}, "bonded_neighbours_Å": {"H116": "C118 1.09", "C118": "H119 1.09, H120 1.09, H116 1.09, H121 1.09"}, "bader_charges_e": {"H116": 0.0, "C118": 0.02}, "homo_lumo_gap_eV": {"r²SCAN+rVV10": 9.73, "HSE06-D3(BJ)": 10.18}}]}, "structures": {"about": "Positions in Å of the reacting groups and the atoms that hold them, with the vacuum along +z. The slab is periodic in its plane, so two bonded atoms may be printed a cell apart. The minima and saddles are r²SCAN+rVV10's.", "the path's start": "In1 1.93 2.90 14.82; In2 5.14 2.74 14.78; N5 1.81 5.06 14.86; In9 1.74 8.57 14.80; N114 3.56 2.50 16.37; H115 3.52 1.53 16.68; H116 3.58 3.07 17.21; Al117 1.88 5.78 16.60; C118 3.69 6.19 17.32; H119 3.57 6.68 18.30; H120 4.34 5.33 17.50; H121 4.27 6.90 16.71; C122 0.71 4.69 17.76; H123 0.66 5.03 18.80; H124 -0.32 4.70 17.38; H125 1.02 3.63 17.81; C126 0.88 7.72 16.86; H127 -0.13 7.29 16.77; H128 1.24 7.54 17.87; H129 0.72 8.81 16.90", "the saddle": "In1 1.95 2.75 14.85; In2 5.11 2.75 14.89; N5 1.80 4.95 14.88; In9 1.76 8.73 14.59; N114 3.52 2.78 16.37; H115 3.51 2.00 17.04; H116 3.43 4.11 17.09; Al117 1.67 5.29 16.70; C118 3.64 5.16 17.80; H119 3.01 5.44 18.65; H120 4.51 4.67 18.24; H121 4.02 6.07 17.32; C122 0.44 4.08 17.65; H123 0.51 4.17 18.74; H124 -0.59 4.33 17.36; H125 0.59 3.01 17.44; C126 1.44 7.24 17.08; H127 0.54 7.63 16.60; H128 1.34 7.50 18.14; H129 2.32 7.82 16.75", "the path's end": "In1 1.89 2.74 14.73; In2 5.07 2.86 14.88; N5 1.84 4.93 14.83; In9 1.79 8.73 14.55; N114 3.40 3.10 16.35; H115 3.40 2.46 17.13; H116 7.20 1.74 17.31; Al117 2.43 4.77 16.65; C118 8.28 1.85 17.37; H119 8.63 1.56 18.36; H120 8.74 1.17 16.65; H121 8.55 2.90 17.22; C122 0.89 4.30 17.82; H123 1.17 4.19 18.87; H124 0.11 5.07 17.77; H125 0.41 3.36 17.53; C126 3.43 6.41 17.23; H127 2.71 7.19 17.50; H128 4.04 6.25 18.13; H129 4.10 6.86 16.48"}, "notes_on_the_results": {"doubts": ["As relaxed, the surface differs from the surface as it was built and described: it has gained 1 In–N bond."]}, "run_times": ["relaxations with the learned potential PET-MAD and D3(BJ) (116 atoms): 141 s on 8 vCPUs (AMD EPYC).", "search for the step's paths with the learned potential PET-MAD and D3(BJ) (129 atoms): 1,197 s on 16 vCPUs (Intel Xeon).", "r²SCAN+rVV10 relaxation in our DFT code, with the learned potential PET-MAD choosing the steps, 3 runs (116 to 129 atoms): 71 to 135 s each on 16 vCPUs (AMD EPYC).", "r²SCAN+rVV10 single point in our DFT code, with a search for lower electronic states, 6 runs (116 to 129 atoms): 135 to 394 s each on 16 vCPUs (AMD EPYC, Intel Xeon).", "r²SCAN+rVV10 relaxation of a molecule in our DFT code, with the learned potential PET-MAD choosing the steps, 2 runs (5 to 13 atoms): 23 to 33 s each on 8 vCPUs (AMD EPYC, Intel Xeon).", "r²SCAN+rVV10 single point of a molecule in our DFT code, with a search for lower electronic states, 2 runs (5 to 13 atoms): 24 to 45 s each on 8 vCPUs (AMD EPYC, Intel Xeon).", "r²SCAN+rVV10 search for saddles and their ends in our DFT code, with the learned potential PET-MAD choosing the steps (129 atoms): 2,621 s on 16 vCPUs (Intel Xeon).", "rev-vdW-DF2 single point of a molecule in our DFT code, with a search for lower electronic states, 2 runs (5 to 13 atoms): 16 to 43 s each on 8 vCPUs (AMD EPYC, Intel Xeon).", "RPBE single point of a molecule in our DFT code, with a search for lower electronic states, 2 runs (5 to 13 atoms): 10 to 16 s each on 8 vCPUs (AMD EPYC, Intel Xeon).", "HSE06-D3(BJ) single point of a molecule in our DFT code, with a search for lower electronic states, 2 runs (5 to 13 atoms): 24 to 32 s each on 8 vCPUs (AMD EPYC, Intel Xeon).", "rev-vdW-DF2 single point in our DFT code, with a search for lower electronic states (116 atoms): 575 s on 16 vCPUs (Intel Xeon).", "RPBE single point in our DFT code, with a search for lower electronic states (116 atoms): 311 s on 16 vCPUs (Intel Xeon).", "HSE06-D3(BJ) single point in our DFT code, with a search for lower electronic states (116 atoms): 1,362 s on 16 vCPUs (Intel Xeon).", "rev-vdW-DF2 single points on 4 structures in our DFT code, with a search for lower electronic states (129 atoms): 1,893 s on 16 vCPUs (Intel Xeon).", "RPBE single points on 4 structures in our DFT code, with a search for lower electronic states (129 atoms): 698 s on 16 vCPUs (AMD EPYC).", "HSE06-D3(BJ) single points on 4 structures in our DFT code, with a search for lower electronic states (129 atoms): 117 s on one H100.", "r²SCAN+rVV10 force constants by finite differences in our DFT code, 5 runs (116 to 129 atoms): 833 to 5,770 s each on 16 vCPUs (AMD EPYC, Intel Xeon).", "r²SCAN+rVV10 force constants by finite differences in our DFT code, 2 runs (5 to 13 atoms): 195 to 209 s each on 8 vCPUs (AMD EPYC, Intel Xeon)."]}